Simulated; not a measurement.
{"formula": "LiAgAl2Te4", "space_group": "I-4", "property": "band gap", "method": {"name": "HSE06, without phonons or spin–orbit coupling, but for the values that name the coupling", "program": "dft", "known_error": "In our tests on 80 compounds of Cu or Ag, HSE06 missed the measured gap by 0.35 eV on average, and was usually too narrow."}, "notes": ["The change that spin–orbit coupling makes to the gap is from HSE06 made self-consistent with it."], "values": {"band_gap_eV": 2.79, "gap_type": "direct", "valence_top_at": "Γ", "conduction_bottom_at": "Γ", "least_direct_gap_eV": 2.79, "band_gap_with_spin_orbit_eV": 2.55, "least_direct_gap_with_spin_orbit_eV": 2.55}, "structure": {"cell": {"a": 6.336, "c": 11.906}, "sites": [["Li", "2a", 0, 0, 0], ["Ag", "2c", 0, 0.5, 0.25], ["Al", "2b", 0, 0, 0.5], ["Al", "2d", 0, 0.5, 0.75], ["Te", "8g", 0.2316, 0.2538, 0.6228]], "relaxed_in": "r²SCAN+rVV10", "starting_structure": "a calculated one from the Open Quantum Materials Database"}, "ground_state": {"method": "r²SCAN+rVV10", "program": "dft", "energy_above_hull_meV_per_atom": 0, "band_gap_eV": 2.4, "band_gap_with_spin_orbit_eV": 2.21, "magnetic_order": "none"}, "run_times": {"this_property": ["HSE06 single point with band energies (8 atoms, 4×4×4 k-mesh, bands at 3 k-points): 26 s on 16 vCPUs (Intel Xeon).", "HSE06 single point (8 atoms, 16 k-points): 6 s on 16 vCPUs (Intel Xeon).", "HSE06+SOC single point (8 atoms, 16 k-points): 50 s on 16 vCPUs (Intel Xeon).", "Together these used 22 vCPU-minutes."]}}